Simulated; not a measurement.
{"material": "ZrO2 with Si on 12.5% of the cation sites, with the dopants clustered on neighbouring sites, stress-free", "series": ["ZrO2 with 4 Si on cation sites, in a cell of 32 formula units, stress-free: the dopants' arrangement changes", "ZrO2 with 4 X on cation sites, in a cell of 32 formula units, with the dopants clustered on neighbouring sites, stress-free: the element X changes"], "method": "Plane-wave PAW DFT in our DFT code, with static nuclei, in a neutral periodic cell of 32 formula units, Zr28Si4O64. Structures were searched with the learned potential PET-MAD, which also proposed the steps, and relaxed on r²SCAN+rVV10's forces at the k-point (¼, ¼, ¼). Values in r²SCAN, PBEsol and LDA are each relaxed again in that functional, on its own lattice, and HSE06's are single points on the r²SCAN+rVV10 structures. Energies, gaps and charges are taken on four k-points that include Γ, after a search for lower electronic states, which also tries spin in the main method, and in the others if the gap is narrow. A gap is between the last filled and the first empty level there, a defect's included. The smooth cutoff is centred at 570 eV, or 510 eV in HSE06. The cell's edges are free and its angles held, but for the monoclinic phase's own. The polar phase's long axis is a, its polar and spacer layers alternate along b, and its polar axis is c. Space groups are those of the pure oxides. Each phase was tested for a plateau by relaxing its atoms further, towards 0.001 eV/Å, and then its cell if they moved, and any fall of over 0.5 meV per formula unit was kept. Coordinations are Hoppe's effective ones, with their weighted bond lengths. The search for the tetragonal phase leans against forms in which Hf and Zr lose their eighth bond, and of two searches for a sevenfold phase, one that keeps it whole is preferred to one that half collapses. Two cells' levels are lined up by the mean electrostatic potential at their O atoms. There is no vibrational, surface or interface energy.", "known_errors": ["The checks against measurements give mean differences, for r²SCAN+rVV10 unless another method is named. Our marks were set beforehand. A value's is in brackets, and changes between compositions or stresses have to be within 50% of their size, with 80% going the right way.", "The polar phase's lattice constants, against measured ones of HfO2 with Ce, Y or Zr and of ZrO2: 0.6% off on 16 values (mark 1%). This met our marks.", "The HSE06 gap, against a film of Hf0.5Zr0.5O2: 6% too high on 1 value (mark 10%). This met our marks.", "The tetragonal phase's energy over the monoclinic's at 0 K, against the heats of that change in hot HfO2 and ZrO2: 28% too high on 2 values (mark 30%); the change is 98% off. This missed our marks.", "Whether the dopants with which one lab found a high remanent polarisation (Y, La, Sr, Ba, Nd, Sm and Er) favour polar over monoclinic HfO2, at 6.25%, more than those with a low one (Al, Ga, In, Mg, Co and Ni): 42 of 42 pairs go the right way. This met our marks. The order within either group wasn't tested.", "Which way HfO2's phases move with more Y, Sr, Ba, Mg or Ce, against experiment: 5 of 6 go the right way. This met our marks. The wrong one is Mg's.", "Other dopants weren't checked, nor the effects of vacancies or strain.", "VASP's r²SCAN+rVV10 differs by 6% on 23 energies (of 36 meV per formula unit on average).", "In undoped crystals, on 33 energies (of 47 meV per formula unit on average), the differences from the RPA are 6% for r²SCAN+rVV10, 33% for r²SCAN, 13% for PBEsol, 35% for LDA and 50% for HSE06.", "A doped cell's stress-free phases are searched twice, the second time harder. So a lower form may remain.", "Another quasi-random arrangement of the dopants changed 84 energies between phases by 24% on average, and 28 meV per formula unit at most."], "doubts": ["Some of these results are doubtful; see the notes after them."], "energy_over_the_monoclinic_phase_meV_per_formula_unit": {"antipolar orthorhombic (Pbca)": {"r²SCAN+rVV10": 76.6, "r²SCAN": 99.9, "PBEsol": 88.4, "LDA": 68.2, "HSE06": 120.3, "methods_agree_on_the_sign": "yes"}, "tetragonal (P4₂/nmc)": {"r²SCAN+rVV10": -42.6, "r²SCAN": -22.3, "PBEsol": -21.2, "LDA": -49.3, "HSE06": -6.7, "methods_agree_on_the_sign": "yes"}}, "lowest_of_these": {"r²SCAN+rVV10": "tetragonal", "r²SCAN": "tetragonal", "PBEsol": "tetragonal", "LDA": "tetragonal", "HSE06": "tetragonal"}, "phases": {"polar orthorhombic (Pca2₁)": {"search": "PET-MAD relaxed 27 starts, of which 0 kept this phase, and r²SCAN+rVV10 refined 2.", "not_found": "In r²SCAN+rVV10 it relaxed to a structure nearer to the tetragonal phase. It ended 0.34 Å rms from the pure tetragonal phase, with 6 atoms over 0.7 Å from its sites, and 16% of the way to the monoclinic phase. That end lies at -25.0 meV per formula unit from the monoclinic phase."}, "monoclinic (P2₁/c)": {"search": "PET-MAD relaxed 67 starts, of which 48 kept this phase, and r²SCAN+rVV10 refined 3.", "r²SCAN+rVV10": {"a_b_c_A": [5.372, 5.093, 5.098], "angles_deg": [90.0, 90.0, 97.6], "volume_per_cation_site_A3": 34.56, "by_element": {"Si": {"coordination": 5.0, "bond_A": 1.734, "bader_charge_e": 3.31}, "Zr": {"coordination": 6.4, "bond_A": 2.129, "bader_charge_e": 2.68}, "O": {"coordination": 2.9, "bond_A": 2.045, "bader_charge_e": -1.38}}}, "r²SCAN": {"a_b_c_A": [5.387, 5.106, 5.116], "angles_deg": [90.0, 90.0, 97.7]}, "PBEsol": {"a_b_c_A": [5.357, 5.086, 5.106], "angles_deg": [90.0, 90.0, 98.1]}, "LDA": {"a_b_c_A": [5.312, 5.048, 5.061], "angles_deg": [90.0, 90.0, 98.1]}, "gap_eV": {"r²SCAN+rVV10": 3.93, "r²SCAN": 3.95, "PBEsol": 3.38, "LDA": 3.36, "HSE06": 5.09}}, "antipolar orthorhombic (Pbca)": {"search": "PET-MAD relaxed 75 starts, of which 74 kept this phase, and r²SCAN+rVV10 refined 7.", "r²SCAN+rVV10": {"a_b_c_A": [5.211, 5.001, 5.047], "volume_per_cation_site_A3": 32.88, "by_element": {"Si": {"coordination": 4.9, "bond_A": 1.744, "bader_charge_e": 3.3}, "Zr": {"coordination": 6.6, "bond_A": 2.143, "bader_charge_e": 2.69}, "O": {"coordination": 2.9, "bond_A": 2.05, "bader_charge_e": -1.38}}}, "r²SCAN": {"a_b_c_A": [5.222, 5.014, 5.065]}, "PBEsol": {"a_b_c_A": [5.201, 4.993, 5.038]}, "LDA": {"a_b_c_A": [5.161, 4.957, 4.994]}, "gap_eV": {"r²SCAN+rVV10": 3.85, "r²SCAN": 3.87, "PBEsol": 3.35, "LDA": 3.36, "HSE06": 5.01}}, "tetragonal (P4₂/nmc)": {"search": "PET-MAD relaxed 91 starts, of which 90 kept this phase, and r²SCAN+rVV10 refined 7.", "r²SCAN+rVV10": {"a_b_c_A": [5.171, 5.043, 5.063], "volume_per_cation_site_A3": 33.0, "by_element": {"Si": {"coordination": 4.6, "bond_A": 1.713, "bader_charge_e": 3.31}, "Zr": {"coordination": 6.6, "bond_A": 2.147, "bader_charge_e": 2.7}, "O": {"coordination": 2.9, "bond_A": 2.04, "bader_charge_e": -1.39}}, "rms_shift_from_the_pure_phase_A": 0.38, "share_of_Hf_and_Zr_with_eight_bonds_of_those_that_vacancies_allow": 0.68}, "r²SCAN": {"a_b_c_A": [5.197, 5.053, 5.076]}, "PBEsol": {"a_b_c_A": [5.155, 5.034, 5.055]}, "LDA": {"a_b_c_A": [5.096, 4.998, 5.015]}, "gap_eV": {"r²SCAN+rVV10": 4.23, "r²SCAN": 4.24, "PBEsol": 3.69, "LDA": 3.69, "HSE06": 5.38}}, "non-polar orthorhombic (Pbcn)": {"search": "PET-MAD relaxed 27 starts, of which 0 kept this phase, and r²SCAN+rVV10 refined 2.", "not_found": "In r²SCAN+rVV10 it relaxed to a structure nearer to the tetragonal phase. It ended 0.37 Å rms from the pure tetragonal phase, with 6 atoms over 0.7 Å from its sites, and 14% of the way to the antipolar phase. That end lies at -42.6 meV per formula unit from the monoclinic phase."}}, "r²SCAN+rVV10_structure_of_the_polar_start's_end": {"cell_A": [[10.348, 0.0, 0.0], [0.0, 10.115, 0.0], [0.0, 0.0, 10.091]], "fractional_positions": {"Si": "0.0105 0.9987 0.0312; 0.9699 0.2745 0.2996; 0.2291 0.0126 0.2424; 0.3174 0.2797 0.9894", "Zr": "0.0080 0.0192 0.4964; 0.9997 0.2379 0.7768; 0.0287 0.4681 0.0436; 0.0155 0.5087 0.5359; 0.9877 0.7410 0.2581; 0.0005 0.7531 0.7804; 0.2375 0.9979 0.7650; 0.2548 0.2429 0.4987; 0.2529 0.4975 0.2806; 0.2521 0.5030 0.7703; 0.2425 0.7504 0.0245; 0.2438 0.7692 0.5063; 0.4940 0.0048 0.0218; 0.5129 0.9790 0.5216; 0.5031 0.2415 0.2630; 0.4921 0.2340 0.7468; 0.5060 0.5133 0.0265; 0.5011 0.4946 0.5254; 0.5075 0.7446 0.2823; 0.4902 0.7508 0.7768; 0.7495 0.9956 0.2603; 0.7530 0.9947 0.7748; 0.7529 0.2442 0.0171; 0.7536 0.2501 0.5286; 0.7502 0.4964 0.2715; 0.7561 0.5022 0.7742; 0.7498 0.7504 0.0122; 0.7615 0.7461 0.5285", "O": "0.1228 0.0785 0.1426; 0.0794 0.1854 0.3938; 0.1470 0.1409 0.6433; 0.0716 0.0766 0.8939; 0.0871 0.3653 0.2154; 0.1761 0.4186 0.4491; 0.0928 0.3988 0.6918; 0.1757 0.3394 0.9374; 0.1489 0.6229 0.1598; 0.1000 0.6560 0.4081; 0.1576 0.6403 0.6535; 0.1058 0.6011 0.9073; 0.0632 0.8500 0.0947; 0.1579 0.9167 0.3578; 0.1060 0.8888 0.6184; 0.1633 0.8400 0.8602; 0.3984 0.1747 0.0919; 0.3190 0.1202 0.3306; 0.3950 0.1204 0.6073; 0.3294 0.1497 0.8676; 0.3374 0.3993 0.1197; 0.4032 0.3629 0.3880; 0.3503 0.3649 0.6440; 0.4190 0.3715 0.8939; 0.3977 0.6482 0.1472; 0.3570 0.6197 0.4053; 0.4050 0.6101 0.6603; 0.3546 0.6254 0.9040; 0.3204 0.9157 0.1475; 0.4023 0.8627 0.4053; 0.3566 0.8712 0.6514; 0.3940 0.8814 0.9025; 0.6418 0.1274 0.1434; 0.5930 0.1112 0.3879; 0.6454 0.1154 0.6409; 0.5891 0.1307 0.8926; 0.5992 0.3812 0.1538; 0.6548 0.3640 0.3978; 0.6057 0.3669 0.6491; 0.6664 0.3939 0.9145; 0.6486 0.6253 0.1440; 0.6060 0.6096 0.3917; 0.6533 0.6133 0.6389; 0.6047 0.6340 0.8943; 0.5833 0.8853 0.1551; 0.6552 0.8666 0.4011; 0.6094 0.8637 0.6531; 0.6448 0.8844 0.9051; 0.8811 0.0685 0.1002; 0.8549 0.1479 0.3601; 0.8984 0.1232 0.6246; 0.8297 0.1563 0.8569; 0.8585 0.3257 0.1774; 0.9112 0.3821 0.4092; 0.8539 0.3697 0.6566; 0.9163 0.3729 0.9158; 0.9002 0.5871 0.1453; 0.8532 0.6289 0.3910; 0.9028 0.6269 0.6463; 0.8546 0.6422 0.8847; 0.8228 0.8282 0.1778; 0.9042 0.8846 0.3986; 0.8572 0.8663 0.6622; 0.9040 0.8937 0.9142"}}, "notes_on_the_results": {"doubts": ["The cell that is listed as the monoclinic phase is strongly distorted, and lies 27% of the way to the tetragonal phase.", "The cell that is listed as tetragonal is so only on average. It has distorted with the cell's own period, and only 68% of the Hf and Zr that could have eight bonds keep them. An undistorted tetragonal phase would lie higher."]}, "run_times": ["one phase's search with PET-MAD, and its r²SCAN+rVV10 relaxations in our DFT code, 10 runs (96 atoms): 268 to 885 s each on 8 vCPUs (AMD EPYC, Intel Xeon).", "tighter r²SCAN+rVV10 relaxations of the phases in our DFT code, 3 runs (96 atoms): 51 to 304 s each on 8 vCPUs (AMD EPYC, Intel Xeon).", "r²SCAN+rVV10 single points in our DFT code, with a search for lower electronic states and Bader charges (96 atoms): 1,099 s on 8 vCPUs (Intel Xeon).", "the phases, bands and saddle relaxed again in r²SCAN, in our DFT code, with steps from PET-MAD (96 atoms): 488 s on 8 vCPUs (Intel Xeon).", "tighter r²SCAN relaxations of the phases in our DFT code (96 atoms): 160 s on 8 vCPUs (Intel Xeon).", "r²SCAN single points in our DFT code, with a search for lower electronic states (96 atoms): 296 s on 8 vCPUs (Intel Xeon).", "the phases, bands and saddle relaxed again in PBEsol, in our DFT code, with steps from PET-MAD (96 atoms): 215 s on 8 vCPUs (AMD EPYC).", "tighter PBEsol relaxations of the phases in our DFT code (96 atoms): 130 s on 8 vCPUs (Intel Xeon).", "PBEsol single points in our DFT code, with a search for lower electronic states (96 atoms): 130 s on 8 vCPUs (Intel Xeon).", "the phases, bands and saddle relaxed again in LDA, in our DFT code, with steps from PET-MAD (96 atoms): 529 s on 8 vCPUs (Intel Xeon).", "tighter LDA relaxations of the phases in our DFT code (96 atoms): 131 s on 8 vCPUs (Intel Xeon).", "LDA single points in our DFT code, with a search for lower electronic states (96 atoms): 71 s on 8 vCPUs (AMD EPYC 9755).", "HSE06 single points in our DFT code, with a search for lower electronic states (96 atoms): 549 s on 16 vCPUs (AMD EPYC)."]}